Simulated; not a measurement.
{"formula": "CdSe", "space_group": "F-43m", "property": "relaxed structure and ground state", "method": {"name": "r²SCAN", "program": "VASP 6.6.1", "in_general": "The crystal is relaxed with density functional theory in VASP, a plane-wave PAW code, using r²SCAN, a meta-GGA functional, with spin. DFT starts from a learned potential's guess (PET-MAD or PET-OMat) where that lies near the starting structure, and from the starting structure too where the guess goes far. A few collinear magnetic orders are tried wherever a moment survives, and the relaxation keeps the starting symmetry unless such an order lowers it. All this is at 0 K, for perfectly ordered crystals, without zero-point energy, spin–orbit coupling, a Hubbard U or long-range dispersion forces. VASP gives the energies, forces and stresses, and our own optimiser moves the atoms and the cell, with the stress corrected for the finite cutoff."}, "values": {"volume_Å3_per_atom": 28.81, "density_g_per_cm3": 5.52, "formation_energy_eV_per_atom": -0.765, "cohesive_energy_eV_per_atom": 2.56, "band_gap_eV": 1.02, "least_direct_gap_eV": 1.02, "magnetic_order": "none"}, "structure": {"cell": {"a": 6.131}, "sites": [["Cd", "4a", 0, 0, 0], ["Se", "4c", 0.25, 0.25, 0.25]], "relaxed_in": "r²SCAN", "starting_structure": "a calculated one from the Materials Project", "before_relaxation": {"space_group": "F-43m", "cell": {"a": 6.141}, "sites": [["Cd", "4a", 0, 0, 0], ["Se", "4c", 0.25, 0.25, 0.25]]}}, "notes_on_the_results": {"notes": ["Relaxed CdSe: space group F-43m, 2 atoms in the primitive cell, 28.81 Å³ per atom, 5.52 g/cm³", "Neighbours: Cd has 4 Se at 2.65 Å [CdSe₄ tetrahedron]. Se has 4 Cd at 2.65 Å.", "Formation energy: −0.765 eV per atom, from hcp Cd (space group P6_3/mmc) and trigonal Se (space group P3_121).", "Magnetism: no moments survive from a start with parallel spins.", "Band gap (r²SCAN): 1.02 eV, direct, at Γ."]}, "run_times": {"this_calculation": ["VASP, r²SCAN single point, 2 runs (2 atoms): 21 s (7×7×7 k-mesh) and 25 s (5×5×5 k-mesh, spin-polarised, light settings) on 4 vCPUs (AMD EPYC).", "The learned potential PET-OMat, finite-difference Hessian to precondition DFT's relaxation (2 atoms): 9 s on 4 vCPUs (Intel Xeon).", "VASP, r²SCAN relaxation (2 atoms, 5×5×5 k-mesh, 3 steps): 46 s on 4 vCPUs (AMD EPYC).", "VASP, r²SCAN single point with band energies (2 atoms, 6×6×6 k-mesh, bands at 47 k-points): 38 s on 4 vCPUs (AMD EPYC).", "Together these used 9.3 vCPU-minutes."]}}